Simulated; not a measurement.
{"formula": "CsTl4Cl5", "space_group": "Immm", "property": "electric field gradients and quadrupole couplings", "method": {"name": "r²SCAN+rVV10", "program": "dft", "known_error": "In our tests on 74 crystals, 83 quadrupole couplings of various elements lay typically 10% from the measured ones, and within 25% four times in five, though small ones can be far off."}, "notes": ["The gradients are for atoms at rest. Vzz is the tensor's principal value of largest size. A coupling is the size of eQVzz/h, for the isotope's tabulated quadrupole moment Q (Stone, IAEA, INDC(NDS)-0833, 2021). A site's number counts its element's sites in the structure's order.", "Spin–orbit coupling is left out, which can move the gradients at and beside Tl. In our tests it moved some heavy elements' by next to nothing, and Bi's in Bi₂Se₃ by over half.", "We haven't compared a gradient at Tl1 and Tl2 with measurement, so the known error doesn't cover it.", "The remaining notes are on the crystal's structure and ground state.", "Without spin–orbit coupling, the gap in r²SCAN+rVV10 of a halide of Tl or Pb is typically about 10% too narrow.", "With spin–orbit coupling a gap in r²SCAN+rVV10 is usually too narrow, so it needn't be nearer the real one than the gap without."], "caution": "Some of these results are doubtful; see the notes after them.", "values": {"sites": {"Cs": {"Vzz_1e21_V_per_m2": 6.31, "asymmetry": 0.89, "isotope": "133Cs", "quadrupole_coupling_size_MHz": 0.524, "highest_NQR_line_MHz": 0.103}, "Tl1": {"Vzz_1e21_V_per_m2": 3.24, "asymmetry": 0.38}, "Tl2": {"Vzz_1e21_V_per_m2": 2.73, "asymmetry": 0.38}, "Cl1": {"Vzz_1e21_V_per_m2": -3.67, "asymmetry": 0.02, "Vzz_axis": "along b (towards a neighbouring Cs)", "isotope": "35Cl", "quadrupole_coupling_size_MHz": 7.24, "highest_NQR_line_MHz": 3.62}, "Cl2": {"Vzz_1e21_V_per_m2": 1.4, "asymmetry": 0.03, "Vzz_axis": "along b (towards a neighbouring Tl)", "isotope": "35Cl", "quadrupole_coupling_size_MHz": 2.77, "highest_NQR_line_MHz": 1.39}, "Cl3": {"Vzz_1e21_V_per_m2": 0.26, "asymmetry": 0.47, "Vzz_axis": "along a", "isotope": "35Cl", "quadrupole_coupling_size_MHz": 0.516, "highest_NQR_line_MHz": 0.267}}}, "structure": {"cell": {"a": 4.563, "b": 6.488, "c": 22.883}, "sites": [["Cs", "2a", 0, 0, 0], ["Tl", "4i", 0, 0, 0.2056], ["Tl", "4i", 0, 0, 0.3988], ["Cl", "2d", 0.5, 0, 0.5], ["Cl", "4j", 0.5, 0, 0.1114], ["Cl", "4j", 0.5, 0, 0.305]], "relaxed_in": "r²SCAN+rVV10", "starting_structure": "a calculated one from the Alexandria database"}, "ground_state": {"method": "r²SCAN+rVV10", "program": "dft", "energy_above_hull_meV_per_atom": 46, "magnetic_order": "none"}, "notes_on_the_results": {"notes": ["By Löwdin's projections, Cl1's p orbital along the axis of Vzz holds 1.83 electrons, and the two across it 1.80 each on average; Cl2's p orbital along the axis of Vzz holds 1.81 electrons, and the two across it 1.82 each on average; Cl3's p orbital along the axis of Vzz holds 1.81 electrons, and the two across it 1.82 each on average. These counts move charge from anions to cations, so they compare only between sites with like neighbours, and to about 0.03 electron. In our tests an imbalance of under 0.2 electron followed the gradient poorly.", "Where the asymmetry is near 1, Vzz's sign and axis say little."]}, "run_times": {"this_property": ["r²SCAN+rVV10 single point with electric field gradients (10 atoms, 120 k-points): 32 s on 4 vCPUs (Intel Xeon).", "r²SCAN+rVV10 single point (10 atoms, 120 k-points): 41 s on 4 vCPUs (Intel Xeon).", "Together these used 4.9 vCPU-minutes."]}}